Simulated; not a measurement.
{"formula": "Mg2Pd8As", "space_group": "P4/mmm", "property": "optical response and colour of a metal", "method": {"name": "r²SCAN", "program": "dft", "known_error": "In our tests on 21 metals, its reflectance near 633 nm missed the measured one by 4 percentage points in the median, but by 19 to 28 in copper, TiN and AuAl₂, and in an earlier test by 38 in VN."}, "notes": ["The spectrum is that of independent particles, without local fields or spin–orbit coupling. The free electrons' damping isn't calculated, but taken as 0.1 eV. The transitions between bands are smeared by 0.1 eV, and their lifetimes, which would smooth peaks and dips, are left out.", "A reflectance is a flat surface's at normal incidence, and the colour is that of its mirror reflection in daylight. They and ε are means over polarisations. The film is free-standing and has that mean ε, and the sunlight is AM1.5G. The sphere is far smaller than the wavelength, and a value for a range is a mean over photon energy.", "The lowest plasmon is taken as the first energy at which ε₁ rises through zero with an ε₂ under 2, or under 5 if that zero is sharp."], "structure": {"cell": {"a": 3.963, "c": 10.902}, "sites": [["Mg", "2g", 0, 0, 0.3193], ["Pd", "2e", 0, 0.5, 0.5], ["Pd", "2h", 0.5, 0.5, 0.3205], ["Pd", "4i", 0, 0.5, 0.1373], ["As", "1c", 0.5, 0.5, 0]], "relaxed_in": "r²SCAN", "starting_structure": "a calculated one, made by putting other elements into a structure from the Materials Project or the Crystallography Open Database and relaxing it with the learned potential PET-OMat"}, "values": {"unscreened_plasma_energy_of_free_electrons_eV": 4.57, "least_unscreened_plasma_energy_over_polarisations_eV": 4.39, "polarisation_of_plasmon_and_onset": "none, as they are those of the mean ε", "lowest_plasmon_eV": null, "interband_onset_eV": null, "reflectance_percent": {"450 nm": 56, "550 nm": 60, "633 nm": 62, "650 nm": 62}, "permittivity_at_633_nm": {"ε1": -7.2, "ε2": 22}, "interband_ε2": {"0.5 eV": 57, "0.75 eV": 35, "1 eV": 26, "1.25 eV": 30, "1.5 eV": 29, "2 eV": 21, "3 eV": 11, "5 eV": 4.9}, "plasmonic_quality_−ε1/ε2_at_633_nm": 0.33, "colour_CIELAB": {"L*": 82, "a*": 1, "b*": 3, "C*": 3}, "sunlight_absorbed_by_an_opaque_piece_percent": 37, "daylight_through_a_10_nm_film_percent": 24, "width_of_hyperbolic_range_eV": 0.0, "absorption_of_a_small_sphere_in_water_um2_per_um3": {"400 to 700 nm": 17, "700 to 1350 nm": 5.0}, "mean_interband_ε2_from_800_to_2500_nm": 33}, "ground_state": {"method": "r²SCAN", "program": "dft", "energy_above_hull_meV_per_atom": 8, "magnetic_order": "none"}, "notes_on_the_results": {"notes": ["The free electrons' plasma energy is 4.57 eV (4.7 across c and 4.4 along c). The mean ε₁ first rises through zero at 7.06 eV, but with an ε₂ of 3.0 that is too damped to count as a plasmon. With such a loss a zero counts only if its width is under a fifth of its energy, and this one's width is 4.76 eV. The mean ε has no plasmon up to 24 eV.", "The mean ε₂ of the transitions between bands is already over 1 at 0.3 eV, the lowest energy that is looked at, so no onset is given.", "The absorption of a small sphere of it in water has no strong, clear peak between 0.5 and 5 eV, but rises to 91 μm² per μm³ by 5 eV. The sphere's plasmon needs ε₁ near −3.5 and a small ε₂.", "From 7.56 eV to 8 eV, the highest that is looked at, ε₁ is negative for one polarisation and positive for another, and that is the widest of several such stretches. But to count as hyperbolic it has to be larger in size than ε₂ in both, and no such range is 0.05 eV wide. Within that stretch it comes nearest at 7.68 eV, where ε is 0.33 + 2.8i across c and −0.18 + 3.3i along c."]}, "run_times": {"this_property": ["r²SCAN single point with independent-particle optics (11 atoms, 384 k-points, 192-point k-mesh for the optics, 183 bands, k·p interpolation between the k-points): 2.2 min on 4 vCPUs (AMD EPYC)."]}}